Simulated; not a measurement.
{"formula": "PdCu6Zn", "space_group": "P-6m2", "property": "plasma frequency and Fermi velocity", "method": {"name": "r²SCAN", "program": "The DFT code and BoltzTraP2 26.3.1", "known_error": "In our tests on 28 metals, its plasma frequencies missed the measured ones by 13% in the median and were mostly too high, most of all in the magnets Fe and FeSn, at 1.7 and 2.6 times the measured."}, "notes": ["BoltzTraP2 interpolated the bands from 444 irreducible k-points. The sums over the Fermi surface are at 300 K, without spin–orbit coupling. The plasma frequency is Drude's, unscreened. All electrons are taken to have one mean free path λ, which isn't calculated. Correlations that make electrons heavier are left out."], "structure": {"cell": {"a": 5.167, "c": 4.21}, "sites": [["Pd", "1a", 0, 0, 0], ["Cu", "3j", 0.5014, 0.4986, 0], ["Cu", "3k", 0.8297, 0.1703, 0.5], ["Zn", "1d", "1/3", "2/3", 0.5]], "relaxed_in": "r²SCAN", "starting_structure": "a calculated one from the Alexandria database"}, "values": {"plasma_frequency_eV": 6.48, "rms_fermi_velocity_1e5_m_per_s": 7.59, "resistivity_times_mean_free_path_1e-16_ohm_m2": 9.84, "lowest_plasma_frequency_eV": 6.01, "highest_plasma_frequency_eV": 7.33, "resistivity_times_mean_free_path_along_best_axis_1e-16_ohm_m2": 8.51, "resistivity_times_mean_free_path_along_worst_axis_1e-16_ohm_m2": 10.7}, "ground_state": {"method": "r²SCAN", "program": "dft", "energy_above_hull_meV_per_atom": 76, "magnetic_order": "none"}, "notes_on_the_results": {"notes": ["The plasma frequency is 6.01 eV in the ab plane and 7.33 along c, with a root mean square of 6.48. On their own k-mesh, these sums have 0.34 states per eV and atom at the Fermi level.", "The resistivity times λ is 10.7 × 10⁻¹⁶ Ω m² in the ab plane and 8.51 along c, with a harmonic mean of 9.84."]}, "run_times": {"this_property": ["r²SCAN single point with band energies, 2 runs (8 atoms, 640 k-points): 23 s (bands at 72 k-points) and 37 s (bands at 189 k-points) on 4 vCPUs (Intel Xeon).", "r²SCAN single point with band energies, 3 runs (8 atoms, 640 k-points): from 11 s (bands at 320 k-points) to 12 s (bands at 444 k-points) on 16 vCPUs (AMD EPYC), summing to 35 s.", "BoltzTraP2, band interpolation and Boltzmann transport, 3 runs (8 atoms, 4 bands): from 10 s (72 irreducible k-points) to 10 s (444 irreducible k-points) on 4 vCPUs (Intel Xeon), summing to 30 s.", "Together these used 15 vCPU-minutes."]}}